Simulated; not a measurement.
{"formula": "PoO2", "space_group": "Fm-3m", "property": "relaxed structure and formation energy", "method": {"name": "r²SCAN", "program": "our DFT code", "known_error": "On oxides and halides in our tests, it missed measured formation enthalpies by 0.07 eV per atom and volumes by 1% on average."}, "notes": ["The values with spin–orbit coupling rest on a further run, with no atom moved. All the others leave it out. In our tests on six compounds, our DFT code and VASP differed by 0.01 eV per atom on average in the coupling's effect on the formation energy.", "The hull is built from a list of measured and predicted phases of these elements, in the same method. Most of those were relaxed by a learned potential and then loosely by DFT, which in a few left the potential's cell as it was.", "Without spin–orbit coupling, which lowers free atoms of Tl, Pb, Bi and Po, the cohesive energy is too high.", "The density takes Po's mass number as 209.", "A real form can lie above another if it is made at high pressure or temperature. DFT can also misrank two forms, as r²SCAN puts rutile above anatase, and hcp Co above bcc.", "Nearly all the compounds of Po from which the hull is built are copies of like elements' compounds, so a missing competing phase is likelier than usual.", "Polonium has no stable isotope, so this crystal is radioactive.", "Without spin–orbit coupling, the gap in r²SCAN of a compound of Pb, Bi or Po can be far wider than the real one, as it is in PbTe and Bi₂Te₃.", "With spin–orbit coupling a gap in r²SCAN is usually too narrow, so it needn't be nearer the real one than the gap without."], "caution": "Some of these results are doubtful; see the notes after them.", "values": {"formation_energy_eV_per_atom": -1.017, "energy_above_hull_meV_per_atom": 73, "cohesive_energy_eV_per_atom": 3.63, "band_gap_eV": 1.95, "gap_is_direct": false, "least_direct_gap_eV": 3.38, "density_g_per_cm3": 9.87, "volume_Å3_per_atom": 13.51, "magnetic_order": "none", "formation_energy_with_spin_orbit_eV_per_atom": -0.777, "band_gap_with_spin_orbit_eV": 1.33, "least_direct_gap_with_spin_orbit_eV": 2.9, "dimensions_of_bonding": 3, "is_polar": false, "nearest_neighbours_Å": {"Po–O": 2.36}, "neighbours": {"Po": "8 O at 2.36 Å [PoO₈ cube]", "O": "4 Po at 2.36 Å"}, "shortest_distances_of_other_pairs_Å": {"Po–Po": 3.86}, "lowest_mixture_of_other_formulas": [{"formula": "Po17O32", "space_group": "P-1", "share_of_atoms": 0.653, "formation_energy_eV_per_atom": -0.983, "structure_is_by_analogy": true}, {"formula": "Po4O9", "space_group": "R-3", "share_of_atoms": 0.347, "formation_energy_eV_per_atom": -0.886, "structure_is_by_analogy": true}], "energy_above_that_mixture_meV_per_atom": -67}, "measured": ["Measured at an unlisted temperature: a = 5.637 Å (Journal of the Chemical Society, page 4295, 1954; COD 1534201). The relaxed volume is 9.5% smaller.", "Measured: density 8.9 g/cm³.", "Measured: density 8.9 g/cm³ (cubic, 298 K).", "Measured: formation enthalpy -60 kcal/mol (298 K).", "Measured: formation enthalpy -60 kcal/mol, or -0.867 eV/atom (298 K).", "Measured: volume 14.93 Å³/atom (diffraction).", "Measured: volume 15.33 Å³/atom (diffraction)."], "structure": {"cell": {"a": 5.453}, "sites": [["Po", "4a", 0, 0, 0], ["O", "8c", 0.25, 0.25, 0.25]], "relaxed_in": "r²SCAN", "before_relaxation": {"source": "a measured one from the Crystallography Open Database", "space_group": "Fm-3m", "cell": {"a": 5.637}, "sites": [["Po", "4a", 0, 0, 0], ["O", "8c", 0.25, 0.25, 0.25]]}}, "repeats": [{"of": "relaxation and ground state", "report": ["VASP relaxed PoO₂ again in r²SCAN, from our DFT code's structure but with its own starting spins, with VASP's own PAW files and energies of the elements. Our DFT code's values are in brackets.", "It has space group Fm-3m, with a = 5.457 Å (5.453 Å).", "Formation energy: −1.009 eV per atom (−1.017).", "Volume: 13.54 Å³ per atom (13.51).", "Gap: 1.93 eV (1.95)."], "run_times": {"this_calculation": ["The learned potential PET-OMat, finite-difference Hessian to precondition DFT's relaxation (3 atoms): 12 s on 4 vCPUs (AMD EPYC)."]}}], "notes_on_the_results": {"notes": ["A learned potential took the relaxation's first steps, and DFT finished it. Its relaxation looked for no distortion of lower symmetry, except any that an order of spins or orbitals brings. A separate calculation of its harmonic phonons, in the same method, gave an imaginary mode. That may mean that the crystal would distort at 0 K. These values are for the structure as given.", "Its volume ends 9% smaller than in the measured structure from which it began, which is beyond the usual error.", "Through its 8 O, Po shares edges with 12 Po.", "The formation energy is relative to simple cubic Po and O₂ molecules.", "The crystal lies 73 meV per atom above another structure of this formula, one built by analogy with a form of TeO₂, in space group Pbca. That structure has a formation energy of −1.090 eV per atom and 15.1 Å³ per atom, and is listed with 24 atoms in its primitive cell. On its own mesh of k-points, that structure's gap is 2.9 eV in r²SCAN.", "The relaxed crystal is itself among the listed phases, and the Materials Project or the COD lists a sample in its space group.", "No moments survive from a start with parallel spins.", "The band gap is indirect, from L to a point near k = (0.56, 0, 0). The least direct gap lies at a point near k = (0.71, 0, 0). Here k is in the reciprocal axes of the conventional cell."]}, "run_times": {"relaxation_and_ground_state": ["Our DFT code, r²SCAN single point, 3 runs (3 atoms): from 1 s (1,024 k-points) to 3 s (6×6×6 k-mesh, spin-polarised) on 4 vCPUs, summing to 5 s.", "Our DFT code, r²SCAN relaxation (3 atoms, 6×6×6 k-mesh, 6 steps): 2 s on 4 vCPUs (AMD EPYC 9R45).", "Our DFT code, r²SCAN single point with band energies, 3 runs (3 atoms, 6×6×6 k-mesh): from 1 s (bands at 69 k-points) to 1 s (bands at 13 k-points) on 4 vCPUs (AMD EPYC), summing to 3 s.", "Our DFT code, r²SCAN+SOC single point with band energies, 2 runs (3 atoms, 5×5×5 k-mesh): 5 s (bands at 11 k-points) and 5 s (with a search for the band edges over many further k-points) on 4 vCPUs.", "Together these used 80 vCPU-seconds."]}}